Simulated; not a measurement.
{"formula": "Ca3AuGa3Sn2", "space_group": "P-62m", "property": "plasma frequency and Fermi velocity", "method": {"name": "r²SCAN", "program": "The DFT code and BoltzTraP2 26.3.1", "known_error": "In our tests on 28 metals, its plasma frequencies missed the measured ones by 13% in the median and were mostly too high, most of all in the magnets Fe and FeSn, at 1.7 and 2.6 times the measured."}, "notes": ["BoltzTraP2 interpolated the bands from 231 irreducible k-points. The sums over the Fermi surface are at 300 K, without spin–orbit coupling. The plasma frequency is Drude's, unscreened. All electrons are taken to have one mean free path λ, which isn't calculated. Correlations that make electrons heavier are left out."], "values": {"plasma_frequency_eV": 3.17, "rms_fermi_velocity_1e5_m_per_s": 6.88, "resistivity_times_mean_free_path_1e-16_ohm_m2": 34.5, "lowest_plasma_frequency_eV": 2.97, "highest_plasma_frequency_eV": 3.54, "resistivity_times_mean_free_path_along_best_axis_1e-16_ohm_m2": 26.5, "resistivity_times_mean_free_path_along_worst_axis_1e-16_ohm_m2": 40.6}, "structure": {"cell": {"a": 7.323, "c": 4.501}, "sites": [["Ca", "3f", 0.4084, 0, 0], ["Au", "1a", 0, 0, 0], ["Ga", "3g", 0.77, 0, 0.5], ["Sn", "2d", "1/3", "2/3", 0.5]], "relaxed_in": "r²SCAN", "starting_structure": "a calculated one from the Alexandria database"}, "ground_state": {"method": "r²SCAN", "program": "dft", "energy_above_hull_meV_per_atom": 64, "magnetic_order": "none"}, "notes_on_the_results": {"notes": ["The plasma frequency is 2.97 eV in the ab plane and 3.54 along c, with a root mean square of 3.17. On their own k-mesh, these sums have 0.19 states per eV and atom at the Fermi level.", "The resistivity times λ is 40.6 × 10⁻¹⁶ Ω m² in the ab plane and 26.5 along c, with a harmonic mean of 34.5."]}, "run_times": {"this_property": ["r²SCAN single point with band energies, 2 runs (9 atoms, 243 k-points): 27 s (bands at 48 k-points) and 38 s (bands at 96 k-points) on 4 vCPUs (AMD EPYC).", "r²SCAN single point with band energies, 3 runs (9 atoms, 243 k-points): from 18 s (bands at 231 k-points) to 20 s (bands at 320 k-points) on 16 vCPUs (AMD EPYC), summing to 57 s.", "BoltzTraP2, band interpolation and Boltzmann transport, 3 runs (9 atoms, 5 bands): from 8 s (48 irreducible k-points) to 9 s (96 irreducible k-points) on 4 vCPUs (AMD EPYC), summing to 25 s.", "Together these used 21 vCPU-minutes."]}}